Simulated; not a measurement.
{"formula": "BaSrHfZrO6", "space_group": "F-43m", "property": "electric field gradients and quadrupole couplings", "method": {"name": "r²SCAN", "program": "dft", "known_error": "In our tests on 74 crystals, 83 quadrupole couplings of various elements lay typically 10% from the measured ones, and within 25% four times in five, though small ones can be far off."}, "notes": ["The gradients are for atoms at rest. Vzz is the tensor's principal value of largest size. A coupling is the size of eQVzz/h, for the isotope's tabulated quadrupole moment Q (Stone, IAEA, INDC(NDS)-0833, 2021).", "Spin–orbit coupling is left out, which can move the gradients at and beside Hf. In our tests it moved some heavy elements' by next to nothing, and Bi's in Bi₂Se₃ by over half.", "The remaining notes are on the crystal's structure and ground state.", "The gap in r²SCAN is typically 20 to 30% too narrow, by our tests."], "caution": "Some of these results are doubtful; see the notes after them.", "structure": {"cell": {"a": 8.326}, "sites": [["Ba", "4a", 0, 0, 0], ["Sr", "4b", 0.5, 0.5, 0.5], ["Hf", "4c", 0.25, 0.25, 0.25], ["Zr", "4d", 0.75, 0.75, 0.75], ["O", "24g", 0.0009, 0.25, 0.25]], "relaxed_in": "r²SCAN", "starting_structure": "a calculated one from the Materials Project"}, "values": {"sites": {"Ba": {"Vzz_1e21_V_per_m2": 0.0}, "Sr": {"Vzz_1e21_V_per_m2": 0.0}, "Hf": {"Vzz_1e21_V_per_m2": 0.0}, "Zr": {"Vzz_1e21_V_per_m2": 0.0}, "O": {"Vzz_1e21_V_per_m2": 1.3, "asymmetry": 0.94, "Vzz_axis": "along ⟨110⟩", "isotope": "17O", "quadrupole_coupling_size_MHz": 0.804, "highest_NQR_line_MHz": 0.215}}}, "ground_state": {"method": "r²SCAN", "program": "dft", "energy_above_hull_meV_per_atom": 26, "magnetic_order": "none"}, "notes_on_the_results": {"notes": ["By Löwdin's projections, O's p orbital along the axis of Vzz holds 1.67 electrons, and the two across it 1.67 each on average. These counts move charge from anions to cations, so they compare only between sites with like neighbours, and to about 0.03 electron. In our tests an imbalance of under 0.2 electron followed the gradient poorly.", "Where the asymmetry is near 1, Vzz's sign and axis say little.", "The remaining notes are on the crystal's structure and ground state.", "Another structure of this formula, one from the Materials Project in space group P2_1, lies 14 meV per atom below the crystal."]}, "run_times": {"this_property": ["r²SCAN single point with electric field gradients (10 atoms, 7×7×7 k-mesh): 7 s on 4 vCPUs (AMD EPYC).", "r²SCAN single point (10 atoms, 7×7×7 k-mesh): 9 s on 4 vCPUs (AMD EPYC).", "Together these used 64 vCPU-seconds."]}}